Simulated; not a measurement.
{"formula": "Ca3Rh2Ga4", "space_group": "C2/m", "property": "Bader charges", "method": {"name": "r²SCAN, with Bader's analysis of the density", "program": "our DFT code", "known_error": "In our tests on over 100 crystals, our DFT code's and VASP's mean charges of an element differed by 0.01 e in the median, and by about 0.3 e at most, in perchlorates, where our DFT code's match a calculation with all the electrons."}, "notes": ["Sites are numbered by element in the order of the structure's list, and are given only where an element's atoms differ by 0.05 e or more.", "A Bader charge is not an oxidation state: in a salt it's usually smaller, and in an alloy it also counts how the atoms share the space.", "Our own script averages the atoms' charges, and gives any maximum of the density on a bond between two like atoms of a non-metal or metalloid to those atoms.", "Electrons between the atoms, as in an electride, count as an atom's unless the density has a maximum there."], "structure": {"cell": {"a": 10.732, "b": 4.358, "c": 8.336, "beta": 103.97}, "sites": [["Ca", "2a", 0, 0, 0], ["Ca", "4i", 0.3833, 0, 0.3055], ["Rh", "4i", 0.3084, 0, 0.6395], ["Ga", "4i", 0.1065, 0, 0.4127], ["Ga", "4i", 0.2762, 0, 0.9237]], "relaxed_in": "r²SCAN", "starting_structure": "a calculated one from the Alexandria database"}, "values": {"mean_charges_e": {"Ca": 1.37, "Rh": -1.13, "Ga": -0.47}, "charges_of_unlike_sites_e": {"Ga1": -0.19, "Ga2": -0.74}, "mean_basin_volumes_Å3": {"Ca": 14.5, "Rh": 24.9, "Ga": 24.0}}, "ground_state": {"method": "r²SCAN", "program": "our DFT code", "energy_above_hull_meV_per_atom": 48, "magnetic_order": "none"}, "run_times": {"this_property": ["Our DFT code, r²SCAN single point with Bader charges (9 atoms, 480 k-points): 14 s on 16 vCPUs (AMD EPYC)."]}}